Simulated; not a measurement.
{"formula": "Gd2SCl4", "space_group": "C2/c", "property": "dielectric response", "method": {"name": "r²SCAN finite displacements for the vibrations and the Born charges, by forces and Berry phases, and HSE06 perturbation theory for the electronic permittivity, at 0 K, in its magnetic order", "program": "dft", "known_error": "In our tests of this method on magnetic insulators in which HSE06 gave a value, most of them with a U, the electronic permittivity was typically 5% from the measured one (12 crystals, whose mean errors reached 10%), and the static one typically 7% (15, many measured at room temperature, whose mean errors reached 21%)."}, "notes": ["The indices and the reflectance, at normal incidence, hold well below the gap and above the vibrations, and the polarisability is by Clausius and Mossotti's relation. A single permittivity is a mean over directions, and the single index and the reflectance follow from the mean electronic permittivity. The principal indices are listed lowest first, and the birefringence is their spread.", "Tensors have x along a and y in the plane of a and b, and a Born tensor is that of the atom at its site's listed position, with a row for each direction of the field. An element's sites are numbered in the structure's order.", "The listed frequencies are harmonic, at Γ and transverse, with each degenerate set given once. Stability away from Γ wasn't calculated.", "The remaining notes are on the crystal's structure and ground state.", "The gap of a halide in r²SCAN is typically 25 to 35% too narrow, by our tests.", "r²SCAN can choose the wrong magnetic order, or give one to a crystal that really has none."], "caution": "Some of these results are doubtful; see the notes after them.", "values": {"static_permittivity": 12.8, "electronic_permittivity": 4.14, "ionic_permittivity": 8.64, "refractive_index": 2.03, "principal_refractive_indices": [2.004, 2.023, 2.076], "birefringence": 0.073, "reflectance_below_the_gap": 0.116, "electronic_polarisability_Å3_per_formula_unit": 20.4, "static_permittivity_tensor": [[14.7, 0, 1.4], [0, 11.9, 0], [1.4, 0, 11.7]], "electronic_permittivity_tensor": [[4.09, 0, -0.02], [0, 4.01, 0], [-0.02, 0, 4.31]], "born_charges_e": [{"site": "Gd", "mean": 3.99, "tensor": [[3.83, 0.28, -0.07], [0.18, 3.88, 0.18], [-0.08, -0.18, 4.27]]}, {"site": "S", "mean": -2.25, "tensor": [[-2.0, 0, -0.18], [0, -1.8, 0], [-0.23, 0, -2.95]]}, {"site": "Cl1", "mean": -1.45, "tensor": [[-0.94, -0.11, 0.17], [-0.06, -1.89, -0.73], [0.25, -0.8, -1.53]]}, {"site": "Cl2", "mean": -1.42, "tensor": [[-1.89, -0.43, -0.01], [-0.43, -1.1, -0.53], [-0.06, -0.59, -1.26]]}], "infrared_active_frequencies_cm-1": [61, 71, 93, 102, 116, 120, 137, 137, 156, 169, 172, 194, 217, 218, 226, 232, 280, 305], "permittivity_that_each_adds": [0.07, 1.91, 0.97, 0.83, 0.01, 0.3, 0.48, 0.47, 0.5, 0.64, 0.01, 0.63, 0.27, 1.04, 0.33, 0.09, 0.02, 0.07], "other_optical_frequencies_cm-1": [52, 73, 81, 81, 95, 96, 117, 127, 145, 149, 154, 163, 178, 191, 206, 228, 229, 245, 259, 280, 304], "highest_polar_longitudinal_frequency_cm-1": 326}, "structure": {"cell": {"a": 15.255, "b": 6.374, "c": 6.949, "beta": 98.03}, "sites": [["Gd", "8f", 0.1076, 0.2055, 0.0777], ["S", "4e", 0, 0.9358, 0.25], ["Cl", "8f", 0.0899, 0.3992, 0.4222], ["Cl", "8f", 0.2191, 0.0809, 0.8192]], "relaxed_in": "r²SCAN", "starting_structure": "a calculated one from the Materials Project"}, "ground_state": {"method": "r²SCAN", "program": "dft", "energy_above_hull_meV_per_atom": 2, "magnetic_order": "antiferromagnetic", "kind_of_order_is_decided_in_this_method": false}, "notes_on_the_results": {"notes": ["Those differ slightly, which adds to the error of any difference between the runs, and can by itself fail a check.", "Perturbation theory here doesn't take r²SCAN with spin, so the electronic permittivity is HSE06's, on the same structure. The field's k-mesh was a little too coarse. So HSE06's response is corrected by half of the change that PBEsol shows from that mesh to a converged one, since HSE06's electronic permittivity changed by about that share in our tests. Uncorrected, the mean electronic permittivity is 4.05.", "Of the 8.64 that the ions add to the mean permittivity, 1.91 comes from the vibration at 71 cm⁻¹ (kinetic energy 64% Cl and 35% Gd), 1.04 from that at 218 cm⁻¹ (58% Cl, 28% S and 15% Gd) and 0.97 from that at 93 cm⁻¹ (86% Cl and 14% Gd). The polar vibrations' mean frequency, weighted by what each adds and taken over inverse squares, is 108 cm⁻¹.", "The lowest optical vibration's kinetic energy is 85% Gd and 15% Cl, and the highest one's 80% S and 18% Cl.", "The structure's symmetry forbids piezoelectricity.", "For comparison, the crystal was relaxed again and calculated wholly in PBEsol. Its volume there is 4.3% smaller. Its gap on the k-mesh is then 1.90 eV. That gives a mean electronic permittivity of 5.11 and a static one of 13.7, with the lowest vibration at 56 cm⁻¹. That relaxation, and any run in PBEsol with phonons or Berry phases, count in this record's times, but not in its values.", "The remaining notes are on the crystal's structure and ground state.", "Learned potentials relaxed some other structures of this formula and put them higher, and DFT didn't calculate them, so one may still be lower.", "The magnetic order is undecided, since the lowest states are too close to rank with confidence."]}, "run_times": {"this_property": ["r²SCAN finite-difference Γ-point phonons with their ground state (14 atoms, 36 k-points, spin-polarised): 6.1 min on 16 vCPUs (AMD EPYC).", "r²SCAN single point with Berry-phase polarisation, 22 runs (14 atoms, 4×4×4 k-mesh, spin-polarised): 15 to 43 s each on 16 vCPUs, summing to 8.8 min.", "HSE06 single point (14 atoms, 9 k-points, spin-polarised): 27 s on 16 vCPUs (AMD EPYC).", "HSE06 DFPT permittivity and Born charges with their ground state (14 atoms, 9 k-points, spin-polarised): 11 min on 32 vCPUs (AMD EPYC).", "PBEsol single point (14 atoms, 36 k-points, spin-polarised): 20 s on 4 vCPUs (AMD EPYC).", "PBEsol single point, 2 runs (14 atoms, 120 k-points, spin-polarised): 13 to 19 s each on 16 vCPUs (AMD EPYC).", "PBEsol single point with band energies, 4 runs (14 atoms, 120 k-points, spin-polarised): from 16 s (bands at 15 k-points) to 33 s (bands at 79 k-points) on 16 vCPUs (AMD EPYC), summing to 1.8 min.", "PBEsol DFPT permittivity and Born charges with their ground state (14 atoms, 9 k-points, spin-polarised): 50 s on 16 vCPUs (AMD EPYC).", "PBEsol DFPT permittivity and Born charges with their ground state (14 atoms, 48 k-points, further k-points of its own for the field's response, spin-polarised): 80 s on 16 vCPUs (AMD EPYC).", "PBEsol relaxation (14 atoms, 36 k-points, spin-polarised, 6 steps): 16 s on 16 vCPUs (AMD EPYC).", "PBEsol DFPT Γ-point phonons, permittivity and Born charges with their ground state (14 atoms, 50 k-points, further k-points of its own for the field's response, spin-polarised): 2.1 min on 16 vCPUs (AMD EPYC).", "Together these used 12 vCPU-hours."]}}